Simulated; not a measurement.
{"title": "the first reaction of H• near the Si–Si back bond of (*Si)₂SiCl₂, on Si(111), with one Cl on each top Si atom (after 1 Cl₂)", "sort": "an etchant's first reaction at a bond", "process": "chemical etching, by neutral molecules or atoms in a vacuum, with no ions, light or solvent", "equation": "the surface + H(g) → H (on the site's own Si46), with the surface's Si43–Si46 (the named bond) parted", "notation": "A star marks an atom that is bound to the rest of the solid, a dot a dangling bond, and (g) one molecule or atom in the gas.", "surface": "Si(111), with one Cl on each top Si atom. The surface had already been through (*Si)₃SiCl + Cl₂(g) → (*Si)₂SiCl₂ + *SiCl. Each earlier step gave the lowest such product that a search found, whatever its barrier. Cl74 also leans on Si46, at 2.6 Å, which the site's formula leaves out.", "molecules": ["H, hydrogen atom"], "method": {"slab": "The slab was cut from the bulk crystal, with 3 bilayers and an H-capped back. The lowest bilayer and its H are held. For this record DFT relaxed all but the 27 held atoms of the slab's 74 (Si₅₄H₉Cl₁₁), in a periodic cell of 11.53 by 11.53 Å at 120° (1.15 nm²) that is 25 Å high.", "dft": "Plane-wave PAW DFT, with a cutoff of 510 eV (around which the plane waves fade out), a 2×2 mesh of k-points shifted from Γ by 0.5 and 0.5 of a step, Gaussian smearing of 0.01 eV and a dipole correction. Each gas is one molecule in a box, at the same cutoff. Structures were converged on r²SCAN+rVV10's own forces, to 0.03 eV/Å unless a doubt says otherwise, by our optimiser, in which a learned potential only chooses the next point. Each energy is then a single point with a search for lower electronic states, magnetic ones included. The values in HSE06-D3(BJ), rev-vdW-DF2 and RPBE are such single points on r²SCAN+rVV10's structures, and not those methods' own minima or saddles. RPBE has no dispersion term, so can put a state that dispersion binds, as it does a large adsorbed molecule, far too high.", "search": "Paths were searched with the potential PET-MAD (PET-MAD-S 1.6, learned from r²SCAN without spin), with D3(BJ) added. From 3 choices of reacting atoms it relaxed 80 poses with the bonds half made, tried to climb from 12 of them to saddles, and drove the bonds from 26 other starts, and found 0 paths. The choices were of these sorts: at the reacting atom; at its neighbour. One of the lowest paths was then tried in DFT. Each saddle has a negative curvature in DFT, and was followed down on both sides. A lower path, or another reaction altogether, may exist. Any barrier between the gas and the path's start wasn't searched for in DFT. Beside those counts, a second search from 30 new starts, with another learned potential, offered DFT one further path. The path that is given came from it. Paths that begin after some other reaction were refused.", "clusters": "A value “on a cluster” is the slab's in HSE06-D3(BJ), plus the named method's less HSE06-D3(BJ)'s on H16Cl3Si7, which is cut from each structure around the reacting atoms, with H on its 15 cut bonds. A gas is its own cluster. Those runs are the DFT code's, all-electron and scalar-relativistic, with the functionals in x2c-TZVPPall with added diffuse functions, and with no counterpoise correction. CCSD(T) is on restricted Hartree–Fock orbitals, with a frozen core and frozen natural orbitals, in x2c-TZVPPall, and MP2 adds the step to x2c-QZVPPall with diffuse functions, without extrapolating. Whatever the cluster leaves out, such as most of a molecule's binding by dispersion, stays the hybrid's. As a test of the cut, the change from r²SCAN+rVV10 to HSE06-D3(BJ) in the barrier differs by 0.00 eV between cluster and slab, or 4% of that value.", "zero_point_terms": "They are harmonic, from the vibrations of 7 atoms at and around the reacting bonds, with all the others held.", "warnings": "The optimiser's points go through the program's interface for dynamics, which can warn of a trajectory's energy whenever the search jumps to an unrelated structure. A real change of electronic state at a given structure shows against its single point, and is then listed as a doubt."}, "known_errors": ["For five abstractions of H from silanes and germane by H or Br atoms in the gas, whose measured activation energies are 0.03 to 0.22 eV, r²SCAN+rVV10 and HSE06-D3(BJ) gave no barrier, and CCSD(T) on r²SCAN+rVV10's paths was 67% too low, so all missed our mark. The highest step of one atom's removal didn't predict the measured activation energies of eight whole etches of Si and SiO₂, and missed our mark. Three of those, all by halogens or their atoms, had a stage for which no path to a stable product was found, and the other five were off by 0.8 eV on average (about 80%).", "In a random 44 steps with a whole barrier, a harder search from another seed moved that by a mean 0.04 eV (3%), and lowered no highest saddle by over 0.05 eV, but in two it found only a barrier 0.3 or 0.5 eV (5 or 48%) higher. Of eight with a partial or stray path, it lowered one by 1.05 eV (75% of those barriers' mean). Of 11 with no barrier, it gave a saddle in one. ", "Energies are electronic ones, extrapolated to no smearing, with no zero-point, thermal or entropy terms and no spin–orbit coupling. They hold for this slab and coverage, and the slab's size wasn't varied for this case.", "A surface that earlier steps prepared may not be in its lowest form. ", "Only this bond was searched, so the etchant may react more easily at another. "], "doubts": ["Semilocal DFT spreads an unpaired electron too widely, which usually lowers a radical's barriers, and can remove them.", "Some of these results are doubtful; see the notes after them."], "reacting_bonds": {"mechanism_searched": "A search for the cleavage of just this bond found no path from the whole etchant and surface. So this one asked only for the radical's binding to either of its atoms, and the equation tells what followed. A further try then did find a path for that cleavage, which has a record of its own.", "how_the_search_began": "at the reacting atom", "bonds_to_form": ["Si46–H75"]}, "outcome": "One saddle was found on the path.", "values": [{"quantity": "barrier", "definition": "The energy of the saddle less that of the path's start.", "eV": {"r²SCAN+rVV10": 0.12, "CCSD(T) on a cluster": 0.21, "HSE06-D3(BJ)": 0.19, "rev-vdW-DF2": 0.12, "RPBE": 0.3, "ωB97M-V on a cluster": 0.23}, "agreement": "The slab's 3 methods with dispersion span 0.07 eV, or 58% of r²SCAN+rVV10's value.", "zero_point_term_to_add_eV": {"r²SCAN+rVV10": 0.02}}, {"quantity": "saddle's energy from the gas", "definition": "The energy of the saddle less that of the reactants apart. It's negative where the saddle lies below the gas's level.", "eV": {"r²SCAN+rVV10": 0.06, "CCSD(T) on a cluster": 0.2, "HSE06-D3(BJ)": 0.17, "rev-vdW-DF2": 0.06, "RPBE": 0.38, "ωB97M-V on a cluster": 0.25}, "agreement": "The slab's 3 methods with dispersion agree on the sign, and span 0.11 eV. RPBE, without dispersion, has the same sign as r²SCAN+rVV10.", "zero_point_term_to_add_eV": {"r²SCAN+rVV10": 0.04}}, {"quantity": "reverse barrier", "definition": "The energy of the saddle less that of the path's end.", "eV": {"r²SCAN+rVV10": 2.4, "CCSD(T) on a cluster": null, "HSE06-D3(BJ)": 2.21, "rev-vdW-DF2": 2.4, "RPBE": 2.67, "ωB97M-V on a cluster": null}, "agreement": "The slab's 3 methods with dispersion span 0.19 eV, or 8% of r²SCAN+rVV10's value.", "zero_point_term_to_add_eV": {"r²SCAN+rVV10": -0.15}}, {"quantity": "largest rise", "definition": "Each method's own largest rise from one state to a later one, between the reactants and the products, among the states that it calculated. In r²SCAN+rVV10 it's from the path's start to the saddle.", "eV": {"r²SCAN+rVV10": 0.12, "CCSD(T) on a cluster": 0.21, "HSE06-D3(BJ)": 0.19, "rev-vdW-DF2": 0.12, "RPBE": 0.38, "ωB97M-V on a cluster": 0.25}, "agreement": "The slab's 3 methods with dispersion span 0.07 eV, or 58% of r²SCAN+rVV10's value.", "zero_point_term_to_add_eV": {"r²SCAN+rVV10": 0.02}}, {"quantity": "adsorption energy", "definition": "The energy of the path's start less that of the reactants apart. It's negative where the gas binds, before it reacts. Only places near the reacting sites were searched.", "eV": {"r²SCAN+rVV10": -0.06, "CCSD(T) on a cluster": -0.01, "HSE06-D3(BJ)": -0.02, "rev-vdW-DF2": -0.06, "RPBE": 0.07, "ωB97M-V on a cluster": 0.03}, "agreement": "The slab's 3 methods with dispersion agree on the sign, and span 0.04 eV. RPBE, without dispersion, has the opposite sign to r²SCAN+rVV10.", "zero_point_term_to_add_eV": {"r²SCAN+rVV10": 0.03}}, {"quantity": "reaction energy", "definition": "The energy of the path's end less that of the reactants apart. It's negative where the step releases energy. The product is the minimum in which this path ends, and may not be the lowest.", "eV": {"r²SCAN+rVV10": -2.34, "CCSD(T) on a cluster": null, "HSE06-D3(BJ)": -2.04, "rev-vdW-DF2": -2.34, "RPBE": -2.3, "ωB97M-V on a cluster": null}, "agreement": "The slab's 3 methods with dispersion agree on the sign, and span 0.30 eV, or 13% of r²SCAN+rVV10's value. RPBE, without dispersion, has the same sign as r²SCAN+rVV10.", "zero_point_term_to_add_eV": {"r²SCAN+rVV10": 0.2}}], "rate_constants": {"about": "log₁₀ of rates in s⁻¹ over one saddle at one site, by harmonic transition-state theory. Each takes its method's energies, and r²SCAN+rVV10's quantum vibrations of the atoms that the zero-point terms cover, with those under 50 cm⁻¹ raised to that. The spread is that of the methods with dispersion. It isn't the whole error, since tunnelling, other paths, anharmonic motion and the other atoms' entropy are left out. None is given where a barrier is too low for the theory, or from a molecule that the method binds by under 3kT. They haven't been checked against measurements, and aren't rates of growth or etching.", "tables": [{"of": "From the gas over the saddle. It's for a free site and an ideal gas at 1 Torr, and holds while adsorbed molecules mostly desorb again. None is given where they would mostly fill the site.", "rates": [{"celsius": 25, "log10_per_second": {"r²SCAN+rVV10": 3.7, "CCSD(T) on a cluster": 1.4, "HSE06-D3(BJ)": 1.9, "rev-vdW-DF2": 3.8, "RPBE": -1.6, "ωB97M-V on a cluster": 0.5}, "spread_in_decades": 3.3}, {"celsius": 250, "log10_per_second": {"r²SCAN+rVV10": 4.4, "CCSD(T) on a cluster": 3.0, "HSE06-D3(BJ)": 3.4, "rev-vdW-DF2": 4.5, "RPBE": 1.4, "ωB97M-V on a cluster": 2.6}, "spread_in_decades": 1.9}, {"celsius": 600, "log10_per_second": {"r²SCAN+rVV10": 4.8, "CCSD(T) on a cluster": 4.0, "HSE06-D3(BJ)": 4.2, "rev-vdW-DF2": 4.8, "RPBE": 3.0, "ωB97M-V on a cluster": 3.7}, "spread_in_decades": 1.1}]}, {"of": "Backwards from the path's end over the saddle.", "rates": [{"celsius": 25, "log10_per_second": {"r²SCAN+rVV10": -25.9, "HSE06-D3(BJ)": -22.5, "rev-vdW-DF2": -25.8, "RPBE": -30.4}, "spread_in_decades": 3.4}, {"celsius": 250, "log10_per_second": {"r²SCAN+rVV10": -9.3, "HSE06-D3(BJ)": -7.4, "rev-vdW-DF2": -9.2, "RPBE": -11.9}, "spread_in_decades": 1.9}, {"celsius": 600, "log10_per_second": {"r²SCAN+rVV10": -0.4, "HSE06-D3(BJ)": 0.7, "rev-vdW-DF2": -0.4, "RPBE": -2.0}, "spread_in_decades": 1.1}]}]}, "notes": ["CCSD(T) on a cluster gave no energy for the path's end. A closed shell or a doublet on the cluster can't stand for the slab's spin.", "ωB97M-V on a cluster gave no energy for the path's end. A closed shell or a doublet on the cluster can't stand for the slab's spin."], "states": {"about": "All of these are r²SCAN+rVV10's, unless a key names another method. An atom's number is its place in the cell, and a bonded neighbour is any atom within about 1.3 times the sum of the covalent radii, which at a saddle can be a mere contact. Energies count from the surface before the step, with any arriving gas far away. An imaginary wavenumber is from DFT's curvature along a direction that the optimiser's model gave, so its size is a lower limit. Stiff vibrations are the harmonic ones above 1300 cm⁻¹, of the atoms around the reacting bonds alone. Bader's charges are left out where their basins were doubtful, and on a slab with covalent bonds between like atoms, where their signs can mislead. Löwdin's are on another scale, and are too positive by the electrons that their orbitals miss, as their mean shows. Atoms' moments are Hirshfeld's. A slab's gap and edges are those of the whole thin slab at its k-points, surface states and underside included, so they aren't the material's own. Those points omit Γ, so they can overstate even the slab's gap, and serve only to compare states. The dipole is the whole cell's, and is positive where its positive end is on top.", "in_order": [{"state": "the surface before the step", "is": "a minimum", "bonded_neighbours_Å": {"Si46": "Cl64 2.05, Cl73 2.06, Cl74 2.61, Si45 2.42, Si43 2.42"}, "loewdin_charges_e": {"Si46": 0.63, "mean of all atoms": 0.05}, "gap_eV": {"r²SCAN+rVV10": 1.47, "HSE06-D3(BJ)": 1.9}, "band_edges_from_the_vacuum_eV": {"r²SCAN+rVV10": {"highest_filled": -6.08, "lowest_empty": -4.61}, "HSE06-D3(BJ)": {"highest_filled": -6.4, "lowest_empty": -4.51}}, "dipole_e_Å": -0.67}, {"state": "the arriving gas", "is": "an atom of H", "bonded_neighbours_Å": {"H75": "none"}, "loewdin_charges_e": {"H75": 0.0, "mean of all atoms": 0.0}, "moments_muB": {"molecule": 1.0, "H75": 1.0}}, {"state": "the path's start", "is": "a minimum", "energy_eV": -0.06, "lengths_Å": {"Si46–H75": 3.88}, "bonded_neighbours_Å": {"Si46": "Cl64 2.06, Cl73 2.06, Cl74 2.61, Si45 2.41, Si43 2.42", "H75": "none"}, "loewdin_charges_e": {"Si46": 0.63, "H75": -0.01, "mean of all atoms": 0.05}, "moments_muB": {"cell": 1.0, "H75": 0.91}, "gap_eV": {"r²SCAN+rVV10": 1.47, "HSE06-D3(BJ)": 1.9}, "dipole_e_Å": -0.69}, {"state": "the saddle", "is": "a saddle", "energy_eV": 0.06, "lengths_Å": {"Si46–H75": 2.72}, "imaginary_wavenumber_per_cm": 274, "bonded_neighbours_Å": {"Si46": "Cl73 2.06, Cl64 2.06, Cl74 2.61, Si45 2.40, Si43 2.43", "H75": "none"}, "loewdin_charges_e": {"Si46": 0.62, "H75": -0.03, "mean of all atoms": 0.05}, "moments_muB": {"cell": 1.0, "H75": 0.72}, "gap_eV": {"r²SCAN+rVV10": 1.47, "HSE06-D3(BJ)": 1.9}, "dipole_e_Å": -0.66}, {"state": "the path's end", "is": "a minimum", "energy_eV": -2.34, "lengths_Å": {"Si46–H75": 1.47}, "stiff_vibrations_per_cm": [2285], "bonded_neighbours_Å": {"Si46": "H75 1.47, Cl73 2.05, Cl64 2.05, Si45 2.48", "H75": "Si46 1.47"}, "loewdin_charges_e": {"Si46": 0.75, "H75": -0.1, "mean of all atoms": 0.05}, "moments_muB": {"cell": -1.0, "Si43": -0.34, "Si37": -0.12}, "gap_eV": {"r²SCAN+rVV10": 0.54, "HSE06-D3(BJ)": 0.76}, "dipole_e_Å": -0.7, "other_bonds_since_the_reactants": "Si43–Si46 parted"}]}, "structures": {"about": "Positions in Å of the reacting groups and the atoms that hold them, with the vacuum along +z. The minima and saddles are r²SCAN+rVV10's. The slab is periodic in its plane, so two bonded atoms may be printed a cell apart.", "the path's start": "Si43 1.73 5.42 14.02; Si45 3.60 2.08 14.01; Si46 3.06 3.97 15.41; Cl64 2.17 3.45 17.19; Cl73 4.72 4.83 16.28; Cl74 4.36 4.66 13.26; H75 3.03 6.01 18.72", "the saddle": "Si43 1.77 5.44 14.07; Si45 3.57 2.04 14.00; Si46 3.09 3.91 15.42; Cl64 2.20 3.26 17.16; Cl73 4.81 4.61 16.30; Cl74 4.40 4.59 13.27; H75 2.50 5.83 17.25", "the path's end": "Si43 1.54 5.64 13.62; Si45 3.87 2.08 14.24; Si46 3.58 3.31 16.38; Cl64 3.72 2.26 18.15; Cl73 4.75 4.93 16.82; Cl74 3.91 4.92 13.79; H75 2.21 3.84 16.27"}, "notes_on_the_results": {"doubts": ["The layer is crowded, with a Cl of the reacting atom 3.05 Å from another atom's, and the energies include that strain or its relief.", "By the path's end, Si43–Si46 parted too. The search didn't ask for that, and the energies include it.", "In the surface before the step Cl74 lies 2.2 Å under Si46, where it may not get directly from the gas."]}, "run_times": ["search for the lowest product with the learned potential PET-MAD and D3(BJ), 2 runs (74 to 75 atoms): 172 to 251 s each on 16 vCPUs (AMD EPYC).", "r²SCAN+rVV10 relaxation, with the learned potential PET-MAD choosing the steps, 11 runs (72 to 75 atoms): 22 to 364 s each on 16 vCPUs (AMD EPYC, Intel Xeon).", "r²SCAN+rVV10 single point, with a search for lower electronic states, 17 runs (72 to 75 atoms): 39 to 316 s each on 16 vCPUs (AMD EPYC, Intel Xeon).", "r²SCAN+rVV10 relaxation of a molecule in the DFT code, with the learned potential PET-MAD choosing the steps, 2 runs (1 to 2 atoms): 10 to 36 s each on 8 vCPUs (AMD EPYC).", "r²SCAN+rVV10 single point of a molecule in the DFT code, with a search for lower electronic states, 2 runs (1 to 2 atoms): 13 to 39 s each on 8 vCPUs (AMD EPYC).", "relaxations with the learned potential PET-MAD and D3(BJ) (74 atoms): 126 s on 8 vCPUs (AMD EPYC).", "search for the step's paths with the learned potential PET-MAD and D3(BJ), 2 runs (75 atoms): 610 to 807 s each on 16 vCPUs (AMD EPYC).", "starts for a second search with the learned potential PET-MAD and D3(BJ), 2 runs (75 atoms): 137 to 179 s each on 8 vCPUs (AMD EPYC).", "searches for saddles and their ends with a learned potential, and not DFT, 2 runs (75 atoms): 40 to 48 s each on one shared H100.", "rev-vdW-DF2 single point of a molecule in the DFT code, with a search for lower electronic states (1 atoms): 11 s on 8 vCPUs (AMD EPYC).", "RPBE single point of a molecule in the DFT code, with a search for lower electronic states (1 atoms): 8 s on 8 vCPUs (AMD EPYC).", "HSE06-D3(BJ) single point of a molecule in the DFT code, with a search for lower electronic states (1 atoms): 8 s on 8 vCPUs (AMD EPYC).", "rev-vdW-DF2 single point, with a search for lower electronic states, 3 runs (74 to 75 atoms): 34 to 62 s each on 16 vCPUs (AMD EPYC).", "RPBE single point, with a search for lower electronic states, 3 runs (74 to 75 atoms): 24 to 36 s each on 16 vCPUs (AMD EPYC).", "HSE06-D3(BJ) single point, with a search for lower electronic states, 2 runs (74 to 75 atoms): 14 to 16 s each on one H200.", "r²SCAN+rVV10 force constants by finite differences in the DFT code, 10 runs (74 to 75 atoms): 193 to 1,733 s each on 16 vCPUs (AMD EPYC, Intel Xeon).", "r²SCAN+rVV10 force constants by finite differences in the DFT code (1 atoms): 29 s on 8 vCPUs (AMD EPYC).", "single points on a second search's paths with the learned potential PET-MAD and D3(BJ) (75 atoms): 21 s on 4 vCPUs (AMD EPYC).", "r²SCAN+rVV10 search for saddles and their ends in the DFT code, with the learned potential PET-MAD choosing the steps (75 atoms): 1,456 s on 16 vCPUs (Intel Xeon).", "rev-vdW-DF2 single points on 3 structures in the DFT code, with a search for lower electronic states, 2 runs (75 atoms): 204 to 315 s each on 16 vCPUs (AMD EPYC, Intel Xeon).", "RPBE single points on 3 structures in the DFT code, with a search for lower electronic states, 2 runs (75 atoms): 170 to 179 s each on 16 vCPUs (AMD EPYC, Intel Xeon).", "HSE06-D3(BJ) single points on 3 structures in the DFT code, with a search for lower electronic states, 2 runs (75 atoms): 39 to 50 s each on one H100.", "single points of a molecule or a capped cluster in HSE06-D3(BJ), ωB97M-V, r²SCAN+rVV10, in a triple-zeta basis, in the DFT code, 7 runs (1 to 26 atoms): 4 to 71 s each on 8 vCPUs (AMD EPYC, AMD EPYC 9755, Intel Xeon).", "CCSD(T) of a molecule or a capped cluster in a triple-zeta basis, with MP2 in a quadruple-zeta one, in the DFT code, 6 runs (25 to 26 atoms): 154 to 506 s each on 32 vCPUs (AMD EPYC, Intel Xeon).", "CCSD(T) of a molecule or a capped cluster in a triple-zeta basis, with MP2 in a quadruple-zeta one, in the DFT code (1 atoms): 3 s on 8 vCPUs (AMD EPYC).", "search for open lines to the bond with the learned potential PET-MAD and D3(BJ) (75 atoms): 346 s on 16 vCPUs (AMD EPYC).", "r²SCAN+rVV10 search for a direct attack in the DFT code, with the learned potential PET-MAD choosing the steps, 6 runs (75 atoms): 1,234 to 5,050 s each on 16 vCPUs (AMD EPYC, Intel Xeon).", "first guesses at the step's saddles with the learned potential PET-MAD and D3(BJ) (75 atoms): 152 s on 16 vCPUs (AMD EPYC).", "relaxations with a learned potential, and not DFT (75 atoms): 18 s on one shared H100.", "checks of the proposed structures with the learned potential PET-MAD and D3(BJ) (75 atoms): 25 s on 8 vCPUs (Intel Xeon).", "search for an intact product with the learned potential PET-MAD and D3(BJ) (75 atoms): 263 s on 16 vCPUs (AMD EPYC).", "HSE06-D3(BJ) single point, with a search for lower electronic states (74 atoms): 16 s on one H100."]}